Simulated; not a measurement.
{"formula": "CaGaTaO5", "space_group": "C2/c", "property": "phonon spectrum", "method": {"name": "harmonic phonons by finite displacements in r²SCAN", "program": "Our DFT code for the forces and phonopy 4.13 for the interpolation, with our own scripts for the force constants and sums", "known_error": "In our tests of r²SCAN, 11 of 136 crystals with a measured structure had an imaginary mode, and in 7 crystals whose lowest mode was at 20i to 73i cm⁻¹, VASP's lay within 9 cm⁻¹ of it."}, "notes": ["The LO–TO splitting is from Born charges and ε∞ found by perturbation theory in our DFT code with r²SCAN.", "The zone's boundary is listed only where a wave doubles the cell.", "A negative frequency is an imaginary one.", "Wavevectors q are in the reciprocal axes of the conventional cell. After ≡ comes the shortest equivalent one.", "The values leave out spin–orbit coupling.", "The remaining notes are on the crystal's structure and ground state.", "In a wide-gap oxide of Ti, V, Nb, Ta, Mo or W, the gap in r²SCAN is typically 0 to 15% below the measured edge of absorption, by our tests."], "caution": "Some of these results are doubtful; see the notes after them.", "structure": {"cell": {"a": 6.757, "b": 9.067, "c": 7.418, "beta": 114.16}, "sites": [["Ca", "4e", 0, 0.3301, 0.25], ["Ga", "4e", 0, 0.6839, 0.25], ["Ta", "4a", 0, 0, 0], ["O", "4e", 0, 0.0715, 0.25], ["O", "8f", 0.1056, 0.2021, 0.6054], ["O", "8f", 0.1934, 0.4467, 0.9189]], "relaxed_in": "r²SCAN", "starting_structure": "a calculated one from the Alexandria database"}, "values": {"has_imaginary_modes": true, "most_imaginary_frequency_cm-1": -30, "most_imaginary_at": "q = (0, 2/3, 0)", "highest_frequency_cm-1": 912, "optical_frequencies_at_gamma_cm-1": [46, 69, 79, 104, 111, 111, 131, 138, 161, 193, 195, 198, 208, 217, 219, 235, 240, 244, 252, 253, 291, 309, 329, 342, 358, 360, 376, 403, 411, 425, 435, 436, 454, 497, 512, 545, 613, 641, 667, 693, 696, 698, 796, 858, 910], "frequencies_at_zone_boundary_cm-1": {"q = (1, 0, 0) ≡ (0, 1, 0)": [-2, 22, 50, 90, 108, 116, 134, 138, 147, 151, 159, 172, 183, 198, 198, 202, 211, 226, 231, 235, 263, 269, 284, 303, 313, 320, 335, 336, 374, 377, 391, 423, 439, 455, 472, 486, 495, 501, 532, 638, 674, 681, 683, 703, 788, 797, 862, 903], "q = (1/2, 1/2, 0)": [25, 48, 67, 79, 88, 107, 118, 128, 134, 156, 157, 174, 174, 184, 185, 211, 212, 220, 238, 240, 253, 275, 279, 286, 304, 309, 320, 368, 386, 394, 403, 419, 425, 440, 441, 490, 506, 514, 543, 628, 671, 671, 682, 691, 792, 819, 846, 912], "q = (1, 0, 1/2) ≡ (0, 1, 1/2)": [52, 52, 98, 98, 106, 106, 138, 138, 153, 153, 161, 161, 178, 178, 209, 209, 218, 218, 241, 241, 284, 284, 289, 289, 311, 311, 352, 352, 368, 368, 404, 404, 443, 443, 454, 454, 504, 504, 640, 640, 666, 666, 687, 687, 797, 797, 880, 880], "q = (1/2, 1/2, 1/2)": [54, 60, 74, 78, 101, 108, 120, 131, 133, 158, 160, 166, 177, 189, 197, 203, 212, 229, 236, 248, 262, 279, 281, 287, 295, 323, 349, 349, 369, 380, 404, 418, 428, 428, 457, 478, 481, 528, 627, 647, 649, 674, 690, 692, 788, 802, 878, 889], "q = (0, 0, 1/2)": [57, 57, 64, 64, 96, 96, 119, 119, 145, 145, 159, 159, 178, 178, 203, 203, 218, 218, 243, 243, 253, 253, 292, 292, 324, 324, 356, 356, 385, 385, 402, 402, 422, 422, 447, 447, 507, 507, 625, 625, 674, 674, 694, 694, 803, 803, 886, 886]}, "dispersion_cm-1": {"(ζ, 0, 0)": {"ζ = 0": [0, 0, 0, 46, 70, 79, 103, 111, 112, 131, 138, 163, 193, 195, 208, 209, 217, 219, 240, 243, 244, 253, 280, 309, 329, 342, 342, 360, 376, 378, 403, 411, 435, 436, 454, 470, 497, 512, 546, 641, 662, 667, 693, 696, 796, 820, 858, 910], "ζ = 1/2*": [32, 48, 67, 85, 92, 104, 121, 138, 140, 146, 167, 175, 175, 185, 188, 198, 208, 225, 235, 242, 248, 266, 275, 290, 300, 315, 345, 369, 377, 393, 402, 408, 438, 439, 440, 480, 510, 515, 540, 639, 661, 673, 680, 692, 796, 814, 848, 912], "ζ = 1": [-2, 22, 50, 90, 108, 116, 134, 138, 147, 151, 159, 172, 183, 198, 198, 202, 211, 226, 231, 235, 263, 269, 284, 303, 313, 320, 335, 336, 374, 377, 391, 423, 439, 455, 472, 486, 495, 501, 532, 638, 674, 681, 683, 703, 788, 797, 862, 903]}, "(0, ζ, 0)": {"ζ = 0": [0, 0, 0, 46, 69, 79, 104, 111, 111, 131, 138, 161, 193, 196, 198, 217, 217, 219, 235, 240, 244, 252, 286, 291, 309, 329, 358, 360, 370, 399, 411, 425, 435, 436, 446, 479, 497, 512, 545, 613, 667, 693, 696, 698, 788, 796, 858, 910], "ζ = 1/2*": [-33, 33, 50, 78, 96, 105, 123, 123, 134, 144, 150, 161, 184, 186, 193, 196, 216, 216, 233, 254, 255, 263, 287, 295, 317, 322, 342, 350, 381, 387, 395, 414, 423, 450, 471, 487, 490, 510, 540, 623, 672, 684, 685, 704, 789, 795, 864, 907], "ζ = 1": [-2, 22, 50, 90, 108, 116, 134, 138, 147, 151, 159, 172, 183, 198, 198, 202, 211, 226, 231, 235, 263, 269, 284, 303, 313, 320, 335, 336, 374, 377, 391, 423, 439, 455, 472, 486, 495, 501, 532, 638, 674, 681, 683, 703, 788, 797, 862, 903]}, "(0, 0, ζ)": {"ζ = 0": [0, 0, 0, 46, 73, 93, 103, 111, 131, 138, 138, 169, 193, 195, 201, 208, 217, 219, 240, 244, 248, 253, 286, 309, 323, 329, 342, 360, 376, 401, 403, 411, 427, 435, 436, 454, 497, 512, 609, 641, 667, 675, 693, 696, 796, 809, 858, 910], "ζ = 1/4*": [32, 43, 52, 73, 80, 88, 100, 123, 133, 143, 149, 171, 174, 191, 204, 207, 216, 221, 241, 243, 249, 253, 286, 304, 323, 334, 339, 360, 378, 400, 401, 411, 413, 431, 443, 452, 500, 511, 614, 635, 669, 675, 693, 695, 799, 807, 867, 904], "ζ = 1/2": [57, 57, 64, 64, 96, 96, 119, 119, 145, 145, 159, 159, 178, 178, 203, 203, 218, 218, 243, 243, 253, 253, 292, 292, 324, 324, 356, 356, 385, 385, 402, 402, 422, 422, 447, 447, 507, 507, 625, 625, 674, 674, 694, 694, 803, 803, 886, 886]}}, "density_of_states": {"bin_width_cm-1": 50, "percent_of_modes": [2, 8, 9, 11, 11, 8, 7, 7, 8, 5, 3, 1, 3, 8, 0, 3, 1, 3, 1], "percent_imaginary": 0.1}, "mean_frequency_cm-1": null, "zero_point_energy_meV_per_atom": null, "vibrational_entropy_J_per_K_mol_atoms": null, "isochoric_heat_capacity_J_per_K_mol_atoms": null}, "ground_state": {"method": "r²SCAN", "program": "our DFT code", "energy_above_hull_meV_per_atom": 6, "magnetic_order": "none"}, "notes_on_the_results": {"notes": ["The force constants are from frozen waves at 6 distinct wavevectors, on a superlattice that is at least 11 Å across. One more wave was calculated, where the interpolation was imaginary.", "There are imaginary modes at 2 of the 7 wavevectors that were calculated. The lowest calculated mode is 30i cm⁻¹ at q = (0, 2/3, 0). It has 61% of its kinetic energy on Ca, 17% on Ta and 15% on O. Ca moves furthest. So the crystal would distort at 0 K, unless zero-point motion prevents it. Heat can make such a structure stable, which harmonic phonons can't show.", "The optical frequencies at Γ are without the shift of the longitudinal modes, which takes none above the highest.", "The sums over the modes don't count as values, since they need every mode to be real. With every imaginary mode, which is 0.1% of all, taken as a real one of the same size, the sums over the zone give a mean frequency of 356 cm⁻¹, a zero-point energy of 66.3 meV per atom, and at 298 K an entropy of 21.1 and a heat capacity of 19.1 J/(K·mol of atoms). The lowest gap in the spectrum runs from 704 to 784 cm⁻¹.", "The dispersion's lines are in the reciprocal axes of the conventional cell, and run from Γ up to the wave that doubles the primitive cell. A point with * is interpolated, which is least sure for the lowest branches, and can make a real mode imaginary. At ζ = 0 the longitudinal modes have their shift for that direction. A mode with * that lies below the lowest calculated one may be the interpolation's own error. Here the interpolation may well make the lowest modes too soft."]}, "run_times": {"this_property": ["Our DFT code, r²SCAN single point, 32 runs (16 atoms): from 8 s (45 k-points) to 24 s (4×4×4 k-mesh) on 4 vCPUs (AMD EPYC), summing to 11 min.", "Our DFT code, r²SCAN single point, 119 runs: from 9 s to 20 s (both of those: 32 atoms, 32 k-points) on 16 vCPUs (AMD EPYC), summing to 28 min.", "Our DFT code, r²SCAN DFPT permittivity and Born charges with their ground state (16 atoms, 45 k-points, further k-points of its own for the field's response): 21 s on 16 vCPUs (AMD EPYC).", "phonopy, phonon spectrum and thermal properties from given force constants (16 atoms): 5 s on 4 vCPUs (AMD EPYC).", "phonopy, phonon density of states from given force constants (16 atoms): 3 s on 4 vCPUs (AMD EPYC).", "phonopy, phonon dispersion from given force constants (16 atoms): 2 s on 4 vCPUs (AMD EPYC).", "Together these used 8.2 vCPU-hours."]}}